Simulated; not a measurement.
{"formula": "SrLaSn6", "space_group": "R-3m", "property": "optical response and colour of a metal", "method": {"name": "r²SCAN", "program": "dft", "known_error": "In our tests on 21 metals, its reflectance near 633 nm missed the measured one by 4 percentage points in the median, but by 19 to 28 in copper, TiN and AuAl₂, and in an earlier test by 38 in VN."}, "notes": ["The spectrum is that of independent particles, without local fields or spin–orbit coupling. The free electrons' damping isn't calculated, but taken as 0.1 eV. The transitions between bands are smeared by 0.1 eV, and their lifetimes, which would smooth peaks and dips, are left out.", "A reflectance is a flat surface's at normal incidence, and the colour is that of its mirror reflection in daylight. They and ε are means over polarisations. The film is free-standing and has that mean ε, and the sunlight is AM1.5G. The sphere is far smaller than the wavelength, and a value for a range is a mean over photon energy.", "r²SCAN misplaces the f levels of La, so the transitions from or to them are unreliable.", "The lowest plasmon is taken as the first energy at which ε₁ rises through zero with an ε₂ under 2, or under 5 if that zero is sharp. The strongest peak of energy loss can lie far higher. Over 8 eV ε₁ often grazes zero, so the plasmon can be many eV wide, and another zero could have counted. Its energy hasn't been tested against measurement.", "The remaining notes are on the crystal's structure and ground state.", "r²SCAN puts grey tin, the reference for Sn, about 0.1 eV per atom too far below white tin, the metal (against the real difference in Mehl et al., arXiv:2010.07168). So a metal's formation energy can be about 0.1 eV too high for each Sn atom, as our fit to measured intermetallics also finds, with a wide scatter. That changes its energy above the hull only where elemental Sn is a competing phase."], "caution": "The crystal's structure or ground state is in some doubt; see the notes after the results.", "structure": {"cell": {"a": 6.902, "c": 33.135}, "sites": [["Sr", "6c", 0, 0, 0.2091], ["La", "6c", 0, 0, 0.372], ["Sn", "18h", 0.1474, 0.8526, 0.9581], ["Sn", "18h", 0.1595, 0.8405, 0.5416]], "relaxed_in": "r²SCAN", "starting_structure": "a calculated one, made by putting other elements into a structure from the Materials Project or the Crystallography Open Database and relaxing it with the learned potential PET-OMat"}, "values": {"unscreened_plasma_energy_of_free_electrons_eV": 4.41, "least_unscreened_plasma_energy_over_polarisations_eV": 3.59, "polarisation_of_plasmon_and_onset": "along c", "lowest_plasmon_eV": 12.77, "interband_onset_eV": null, "reflectance_percent": {"450 nm": 65, "550 nm": 70, "633 nm": 71, "650 nm": 72}, "permittivity_at_633_nm": {"ε1": -15, "ε2": 22}, "interband_ε2": {"0.5 eV": 141, "0.75 eV": 83, "1 eV": 53, "1.25 eV": 39, "1.5 eV": 30, "2 eV": 21, "3 eV": 12, "5 eV": 5.7}, "plasmonic_quality_−ε1/ε2_at_633_nm": 0.7, "colour_CIELAB": {"L*": 87, "a*": 0, "b*": 3, "C*": 3}, "sunlight_absorbed_by_an_opaque_piece_percent": 27, "daylight_through_a_10_nm_film_percent": 20, "width_of_hyperbolic_range_eV": 0.0, "absorption_of_a_small_sphere_in_water_um2_per_um3": {"400 to 700 nm": 14, "700 to 1350 nm": 3.0}, "mean_interband_ε2_from_800_to_2500_nm": 62}, "ground_state": {"method": "r²SCAN", "program": "dft", "energy_above_hull_meV_per_atom": 47, "magnetic_order": "none"}, "notes_on_the_results": {"notes": ["The free electrons' plasma energy is 4.41 eV (3.6 across c and 5.7 along c). The plasmon is given for light polarised along c, where the crystal conducts best. With the transitions between bands, the lowest plasmon lies at 12.77 eV, where that polarisation's ε₁ rises through zero and ε₂, with the free electrons' part, is 0.25.", "For light polarised along c, the ε₂ of the transitions between bands is already over 1 at 0.3 eV, the lowest energy that is looked at, so no onset is given. A clear window, in which it stays under 1 just above the plasmon, is looked for only where the plasmon lies under 5 eV.", "At 633 nm, by axis, ε is −12 + 25i across c and −22 + 16i along c. Depending on the polarisation, it reflects 68% across c and 79% along c, a contrast of 11 points.", "The absorption of a small sphere of it in water has no strong, clear peak between 0.5 and 5 eV, but rises to 88 μm² per μm³ by 5 eV. The sphere's plasmon needs ε₁ near −3.5 and a small ε₂.", "The remaining notes are on the crystal's structure and ground state.", "Another structure of this formula, one from Alexandria in space group P4/mmm, lies 8 meV per atom below the crystal."]}, "run_times": {"this_property": ["r²SCAN single point with independent-particle optics (16 atoms, 196 k-points, 264 bands, k·p interpolation between the k-points): 34 s on 16 vCPUs (AMD EPYC)."]}}